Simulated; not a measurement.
{"formula": "Rb2Mg(TeO3)2", "space_group": "R-3m", "property": "spin–orbit splittings at the band edges", "method": {"name": "r²SCAN with spin–orbit coupling", "program": "dft", "known_error": "In our tests on 11 semiconductors with no atom heavier than tellurium, r²SCAN's split-off energies were typically 5% under the measured ones (in Carrier and Wei, arXiv:cond-mat/0403409), while its gaps are usually too narrow, and its spin splittings have had only one test against measurement (Sakano et al., arXiv:1205.3005)."}, "notes": ["The bands, and so the gap, were made self-consistent with spin–orbit coupling, with no atom moved.", "The crystal has an inversion, which with time reversal keeps every level twofold, so no band's spins are split.", "Coordinates of k are in the reciprocal axes of the conventional cell.", "The remaining notes are on the crystal's structure and ground state.", "The gap in r²SCAN is typically 20 to 30% too narrow, by our tests."], "structure": {"cell": {"a": 5.843, "c": 19.674}, "sites": [["Rb", "6c", 0, 0, 0.1856], ["Mg", "3a", 0, 0, 0], ["Te", "6c", 0, 0, 0.3606], ["O", "18h", 0.1661, 0.8339, 0.5981]], "relaxed_in": "r²SCAN", "starting_structure": "a calculated one, made by putting other elements into a structure from the Materials Project or the Crystallography Open Database and relaxing it with the learned potential PET-OMat"}, "values": {"r²SCAN_gap_without_the_coupling_eV": 4.33, "r²SCAN_gap_with_the_coupling_eV": 4.32, "valence_top_at": "near k = (0.1, 0.45, 1.01)", "conduction_bottom_at": "near k = (0.31, 0.31, 0)", "valence_spin_splitting_meV": 0, "valence_spin_splitting_coefficient_α_eV_Å": 0, "conduction_spin_splitting_meV": 0, "conduction_spin_splitting_coefficient_α_eV_Å": 0}, "ground_state": {"method": "r²SCAN", "program": "dft", "energy_above_hull_meV_per_atom": 24, "magnetic_order": "none"}, "notes_on_the_results": {"notes": ["Without the coupling, neither edge is a threefold level that lies clear of the other bands, so no split-off energy is given."]}, "run_times": {"this_property": ["r²SCAN+SOC single point with band energies (11 atoms, 4×4×4 k-mesh, with a search for the band edges over many further k-points): 5 s on 16 vCPUs (Intel Xeon)."]}}